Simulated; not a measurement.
{"formula": "SbO(AsO4)", "space_group": "P2_12_12_1", "property": "Pockels effect", "method": {"name": "r²SCAN perturbation theory for χ⁽²⁾, the Raman tensors, the Born charges and the vibrations at Γ, in a clamped cell at 0 K and at low optical frequency", "program": "The DFT code, with our own scripts for combining those by Veithen, Gonze and Ghosez's formula", "known_error": "In our tests on ten bulk crystals with gaps over 1.5 eV in r²SCAN, a main entry was typically 16% from the measured one and 0.6 to 1.3 times it, but three or four times off against films of AlN and GaN, and other entries were rougher."}, "notes": ["r is in Voigt's notation, with x, y and z along a, b and c. Symmetry gives the entries that aren't listed, and all change sign in the inverted crystal.", "Each largest value is over all polarisations of the light and directions of the field. The field's sense, which isn't given, is the one that makes r positive, and its parts' signs follow that.", "A field E changes the refractive index n by −n³rE/2.", "The values leave out spin–orbit coupling.", "The remaining notes are on the crystal's structure and ground state.", "The gap in r²SCAN is typically 20 to 30% too narrow, by our tests."], "caution": "The crystal's structure or ground state is in some doubt; see the notes after the results.", "values": {"largest_r_pm_per_V": 0.57, "largest_n3r_pm_per_V": 3.21, "largest_n3r_over_the_permittivity_along_the_field_pm_per_V": 0.44, "of_the_largest_r": {"light_polarised": "at θ = 90° from z and φ = 45° from x", "field": "along c", "electrons_part_pm_per_V": 0.17, "ions_part_pm_per_V": 0.4, "clamped_permittivity_along_the_field": 7.32, "vibrations_that_give_most": [{"frequency_cm-1": 235, "part_pm_per_V": 0.22, "kinetic_energy": "54% on O and 44% on Sb"}, {"frequency_cm-1": 546, "part_pm_per_V": 0.14, "kinetic_energy": "77% on O and 18% on As"}, {"frequency_cm-1": 449, "part_pm_per_V": 0.12, "kinetic_energy": "86% on O and 11% on As"}]}, "r_pm_per_V": {"r63": -0.57, "r52": 0.17, "r41": 0.0}, "electrons_parts_pm_per_V": {"r63": -0.17, "r52": -0.17, "r41": -0.18}, "ions_parts_pm_per_V": {"r63": -0.4, "r52": 0.34, "r41": 0.18}, "refractive_indices_for_light_polarised": {"along a": 1.803, "along b": 1.748, "along c": 1.759}}, "structure": {"cell": {"a": 4.923, "b": 8.789, "c": 9.215}, "sites": [["Sb", "4a", 0.1171, 0.152, 0.3972], ["As", "4a", 0.1069, 0.5291, 0.7879], ["O", "4a", 0.0503, 0.5011, 0.9675], ["O", "4a", 0.0797, 0.8243, 0.0283], ["O", "4a", 0.1778, 0.6123, 0.2454], ["O", "4a", 0.1869, 0.0201, 0.8061], ["O", "4a", 0.2226, 0.706, 0.7494]], "relaxed_in": "r²SCAN", "starting_structure": "a calculated one from the Materials Project"}, "ground_state": {"method": "r²SCAN", "program": "dft", "energy_above_hull_meV_per_atom": 0, "magnetic_order": "none"}, "notes_on_the_results": {"notes": ["The electrons' response keeps r²SCAN's own gap, which is about 2.8 eV on its k-mesh, though a mesh can miss the band edges. The cell is clamped, as above its acoustic resonances, so the part that a piezoelectric strain adds is left out.", "The product n³r is largest for about the same light and field as r.", "The ratio of n³r to the clamped permittivity along the field is largest for about the same light and field as r.", "The remaining notes are on the crystal's structure and ground state.", "Only estimates put some other structures of this formula higher, so one may still be lower. They rest partly on a stored DFT result in the DFT code's r²SCAN+rVV10, shifted by a fit to the scale of the DFT code's r²SCAN, and partly on a structure that a learned potential relaxed, and DFT didn't."]}, "run_times": {"this_property": ["r²SCAN DFPT Raman tensors and χ⁽²⁾ with their ground state (28 atoms, 45 k-points, further k-points of its own for the field's response): 3.6 min on 16 vCPUs (AMD EPYC).", "r²SCAN DFPT Γ-point phonons, permittivity and Born charges with their ground state (28 atoms, 54 k-points, further k-points of its own for the field's response): 2.5 min on 16 vCPUs (AMD EPYC).", "Together these used 99 vCPU-minutes."]}}